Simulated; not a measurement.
{"formula": "OsTe2", "space_group": "Pa-3", "property": "an insulator's gap by self-consistent GW, with excitons in the screening", "method": {"name": "QSGW with the vertex, starting from the crystal as relaxed in HSE06", "program": "VASP 6.6.1; our DFT code", "as_run": ["QSGW with the vertex, by VASP on top of our DFT code's G₀W₀, on the structure that HSE06 relaxed in our DFT code, without spin–orbit coupling or phonons. Starting from HSE06, the levels and orbitals are iterated in both G and the screening, first plainly and then with the attraction between electrons and holes in the screening."], "by_quantity": ["band gap, least direct gap: QSGW with the vertex"], "in_general": "Quasiparticle self-consistent GW, with a vertex that adds the attraction between electrons and holes to its screening, and so removes most of plain QSGW's excess. A like method missed measured gaps by 0.3 eV on average over 101 crystals (Großmann and colleagues, 2025). Spin–orbit coupling and phonons, which both narrow gaps, are left out. Our DFT code calculates the first step and VASP the further cycles. Our own scripts extrapolate the first step in plane waves and k-points, add the cycles' change, corrected for their coarse mesh, and interpolate onto denser bands."}, "notes": ["The attraction between electrons and holes makes the electrons screen more strongly, and that is what narrows the gap."], "structure": {"cell": {"a": 6.398}, "sites": [["Os", "4a", 0, 0, 0], ["Te", "8c", 0.374, 0.374, 0.374]], "relaxed_in": "HSE06", "starting_structure": "a measured one from the Crystallography Open Database"}, "values": {"band_gap_by_QSGW_with_the_vertex_in_eV": 0.66, "least_direct_gap_by_QSGW_with_the_vertex_in_eV": 0.87}, "notes_on_the_results": {"notes": ["QSGW with the vertex, by VASP on top of our DFT code's G₀W₀, on the structure that HSE06 relaxed in our DFT code, without spin–orbit coupling or phonons. Starting from HSE06, the levels and orbitals are iterated in both G and the screening, first plainly and then with the attraction between electrons and holes in the screening.", "Band gap by QSGW with the vertex: 0.66 eV, indirect, from a point near k = (0.36, 0, 0) to Γ. The least direct gap is 0.87 eV, at Γ. Here k is in the reciprocal axes of the conventional cell.", "Between the two edge states HSE06 gives a gap of 0.56 eV, one step of GW from it gives 0.45, QSGW gives 0.76 and QSGW with the vertex gives 0.66.", "Spin–orbit coupling on Os and Te can narrow the gap by tenths of an eV or more where their p or d states form a band edge, above all a degenerate one. It leaves r²SCAN with little or no gap, so its effect isn't estimated."], "on_the_method": {"caveats": ["The vertex's step is from 4 k-points, with 40 filled bands and 62 empty ones. The numerical error is about ±0.23 eV, its largest part from the wide broadening with which the cycles were run."], "uncertainty_of_the_calculation": {"band gap": "0.23 eV"}}}, "run_times": {"this_calculation": ["Our DFT code, G₀W₀@HSE06 quasiparticle energies with their ground state, 2 runs (12 atoms, 691 bands, 100 eV screening cutoff): 32 s (4 k-points) and 1.8 min (16 k-points) on 4 vCPUs (AMD EPYC).", "Our DFT code, G₀W₀@HSE06 quasiparticle energies with their ground state (12 atoms, 4×4×4 k-mesh, 691 bands, 100 eV screening cutoff): 56 s on 60 vCPUs (AMD EPYC).", "Our DFT code, G₀W₀@HSE06 quasiparticle energies with their ground state, 3 runs (12 atoms, 4 k-points): from 17 s (736 bands, 105 eV screening cutoff) to 2.5 min (2,589 bands, 260 eV screening cutoff) on 16 vCPUs, summing to 3.2 min.", "Our DFT code, r²SCAN single point with band energies, 3 runs (12 atoms, 5×5×5 k-mesh): from 6 s (bands at 6 k-points) to 17 s (bands at 36 k-points) on 4 vCPUs (AMD EPYC), summing to 29 s.", "Our DFT code, r²SCAN single point, 2 runs (12 atoms): 5 s (32 k-points) and 8 s (128 k-points) on 4 vCPUs (AMD EPYC).", "Our DFT code, r²SCAN+SOC single point with band energies (12 atoms, 54 k-points, with a search for the band edges over many further k-points): 8 s on 16 vCPUs (AMD EPYC)."]}}